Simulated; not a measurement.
{"formula": "Gd3FeAlS7", "space_group": "P6_3", "property": "lattice thermal conductivity", "of": {"temperature_K": 600}, "method": {"name": "the phonons' Boltzmann equation with three-phonon, four-phonon and isotope scattering but none by spins, and wave-like tunnelling between branches, on forces from r²SCAN", "program": "The DFT code, phono3py 4.13 and FourPhonon 1.3, with our own scripts for the force constants", "known_error": "In our tests near 300 K, some in PBEsol, crystals that were too anharmonic for this method or had imaginary modes came out at 0.3 to 4 times the measured value."}, "notes": ["The crystal is taken as perfectly ordered, and any mixing of its elements on one kind of site, as in a solid solution, would usually lower the conductivity, and greatly if their masses differ widely.", "Wavevectors q are in the reciprocal axes of the conventional cell.", "The remaining notes are on the crystal's structure and ground state.", "r²SCAN can choose the wrong magnetic order, or give one to a crystal that really has none."], "caution": "Some of these results are doubtful; see the notes after them.", "values": {"conductivity_W_per_m_K": null}, "structure": {"cell": {"a": 9.702, "c": 6.155}, "sites": [["Gd", "6c", 0.1531, 0.3773, 0], ["Fe", "2a", 0, 0, 0.3249], ["Al", "2b", "1/3", "2/3", 0.4238], ["S", "2b", "1/3", "2/3", 0.7859], ["S", "6c", 0.0924, 0.5706, 0.2719], ["S", "6c", 0.1, 0.2357, 0.5839]], "relaxed_in": "r²SCAN", "starting_structure": "a calculated one from the Open Quantum Materials Database"}, "ground_state": {"method": "r²SCAN", "program": "dft", "energy_above_hull_meV_per_atom": 8, "magnetic_order": "ferrimagnetic", "kind_of_order_is_decided_in_this_method": false}, "notes_on_the_results": {"notes": ["The conductivity isn't settled, since at 600 K the calculated widths of its phonons are on average 16.5% of their frequencies, counting none as over 100%, and we trust this perturbation theory only up to 8%. Without four-phonon scattering, whose calculated rates are unsure once they are so high, the mean width would be 10.9%. The fitted force constants give no imaginary phonon.", "The solution itself came to 0.49 W/(m K), as a mean over directions. That and the figures below may be far off, and count as no values. In our tests, crystals that were too anharmonic mostly came out at 0.4 to 0.9 times their measured conductivities, but CuI at 4 times. The force constants were fitted to the forces in 58 randomly displaced supercells, with Born charges found by perturbation theory with PBEsol+U, on the crystal as relaxed in that, with a U of 3.5 eV on Fe.", "By direction, the solution came to 0.45 W/(m K) in the plane of a and b, and 0.57 along c.", "The forces are those of the ferrimagnetic state that was calculated, at 0 K. Its spins then have less symmetry than the crystal, so the fit averages the force constants over their domains, and misses the harmonic forces by 2.5%. Heat that the spins carry is left out, and so is their scattering of phonons. That scattering would lower the lattice's part, above all where the spins are disordered. In our test at 300 K, MnF₂, MnO and MnTe, and NiO and Fe₂O₃ with a U, came out at 0.7 to 1.4 times their measured conductivities, but Cr₂O₃ at 3.4 times.", "The heat capacity is 1.93 MJ/(m³ K). In displacements as large as classical thermal motion's, the cubic forces are 26% of the harmonic ones. The strongest bonds set that figure, which says little of a loosely held atom. Over all the modes, most of which carry little heat, the phonons' widths are on average 16.5% of their frequencies, and would be 10.9% without four-phonon scattering. Four-phonon collisions make 36% of the scattering of those that carry the heat.", "Half of the heat is carried by phonons below 33 cm⁻¹, and nine tenths below 162, in a spectrum that reaches 490 and whose widest gap runs from 368 to 438. Half is carried by free paths of over 4.5 nm, in modes that hold 0.32% of the heat capacity. Half is carried by phonons that are faster than 2.2 km/s, and half by those that live longer than 1.3 ps. These medians follow whichever modes still carry the heat, so more scattering can raise them.", "By frequency, in steps of 25 cm⁻¹ from zero, the shares of the heat are 26, 42, 13, 3, 2, 3, 2, 2, 2 and 2%, with 4% above 250. By branch, counted from the lowest at each wavevector, the first 6 carry 10, 31, 28, 2, 2 and 3%, and the other 66 together 25%.", "These are the 8 modes with the largest shares of the heat on this mesh of 225 wavevectors, each with its number of equivalent wavevectors, its frequency, speed and lifetime, and their joint share: branch 3 at q = (0, 0, 1/9), ×2, 27 cm⁻¹, 4.4 km/s, 9.8 ps, 12.7%; branch 2 at q = (1/5, 0, 0), ×6, 21 cm⁻¹, 2.6 km/s, 7.1 ps, 12.4%; branch 3 at q = (1/5, 0, 1/9), ×12, 43 cm⁻¹, 3.6 km/s, 1.3 ps, 7.2%; branch 3 at q = (1/5, 0, 0), ×6, 31 cm⁻¹, 3.5 km/s, 1.7 ps, 5.5%; branch 2 at q = (0, 0, 1/9), ×2, 17 cm⁻¹, 2.7 km/s, 8.8 ps, 4.3%; branch 2 at q = (1/5, 0, 1/9), ×12, 21 cm⁻¹, 2.1 km/s, 2.2 ps, 4.0%; branch 1 at q = (0, 0, 1/9), ×2, 17 cm⁻¹, 2.7 km/s, 5.5 ps, 2.7%; branch 2 at q = (2/5, 0, 1/9), ×12, 38 cm⁻¹, 2.0 km/s, 1.8 ps, 2.3%. The modes nearest Γ also stand for the longer waves that the mesh misses, so their shares, and those of the lowest frequencies, depend on the mesh. The four-phonon rates are sampled at random, so the lifetime and share of a mode that is scattered mostly that way can be far off.", "It would be 23% higher without four-phonon scattering, 1% higher with one isotope of each element, and the same by relaxation times, which treat every collision as resisting the flow. Tunnelling between modes gives 66% of it, or 0.32 W/(m K), which is left out of the shares of the heat above. Our own correction for the longest sound waves, which phono3py's mesh samples poorly, gives 6% of the conductivity. In grains of 100 nm, whose walls scatter every phonon, it is 0.47 W/(m K), or 96% as much. That includes 0.32 W/(m K) of tunnelling, which was calculated again with the walls' scattering added to the modes' widths. Of the heat in those grains, tunnelling aside, half is carried below 38 cm⁻¹ and nine tenths below 178, and the lowest three branches carry 65%. With tunnelling, the conductivity within such a grain is 0.44 W/(m K) along a, 0.44 along b and 0.54 along c. Tunnelling isn't calculated again for the mean values without four-phonon scattering and with one isotope of each element, but is held at 0.32 W/(m K).", "By the fitted force constants, the lowest optical mode at Γ is 47 cm⁻¹, moving the atoms mostly perpendicular to c, with 88% of its kinetic energy on Gd and 11% on S; and the lowest mode of the waves that double the cell, at M, is 19 cm⁻¹, moving the atoms mostly perpendicular to c, with 75% of its kinetic energy on Gd and 19% on S. Under 40 cm⁻¹ the fit can be off by tens of cm⁻¹, and can hide a weak instability. A mode can be low because its atoms are heavy, so these shares needn't show which atom is held most loosely.", "At 600 K its phonons are strongly damped. Heat then also shifts their frequencies, which is left out, and can change the value by a third or more.", "A separate calculation of its harmonic spectrum, by frozen waves, found no imaginary mode at its own wavevectors.", "The remaining notes are on the crystal's structure and ground state.", "The magnetic order is undecided, since the lowest states are too close to rank with confidence.", "In its magnetic order, a distortion strains the crystal by up to 0.4% and shifts atoms by up to 0.03 Å, which is averaged out in the structure that is given.", "Without a U, the gap in r²SCAN of a compound with moments on an open d shell can be several times too narrow."]}, "run_times": {"this_property": ["Drawing of randomly displaced supercells: 2 s on 4 vCPUs (Intel Xeon).", "r²SCAN single point, 62 runs (spin-polarised): from 95 s (72 atoms, 4 k-points) to 26 min (120 atoms, 12 k-points) on 16 vCPUs, summing to 11 h.", "PBEsol+U single point, 3 runs (24 atoms, spin-polarised): from 22 s (24 k-points) to 93 s (96 k-points) on 16 vCPUs (AMD EPYC), summing to 2.4 min.", "PBEsol+U single point, 2 runs (24 atoms, 12 k-points, spin-polarised, light settings): 27 to 29 s each on 4 vCPUs (AMD EPYC).", "PBEsol+U search for the lowest filling of the orbitals, 2 runs (24 atoms, 8 k-points, spin-polarised, light settings): 63 s to 1.9 min each on 4 vCPUs (AMD EPYC).", "PBEsol+U relaxation (24 atoms, 24 k-points, spin-polarised, 7 steps): 60 s on 16 vCPUs (AMD EPYC).", "PBEsol+U single point with band energies, 3 runs (24 atoms, 96 k-points, spin-polarised): from 52 s (bands at 15 k-points) to 2.0 min (bands at 119 k-points) on 16 vCPUs (AMD EPYC), summing to 4.5 min.", "PBEsol+U DFPT permittivity and Born charges with their ground state (24 atoms, 60 k-points, 288-point k-mesh for the field's response in a reduced basis, spin-polarised): 20 min on 32 vCPUs (Intel Xeon).", "phono3py and FourPhonon, phonon Boltzmann transport with three-phonon scattering and randomly sampled four-phonon processes, after a fit of force constants to given forces (24 atoms, 225 three-phonon q-points): 3.0 min on 16 vCPUs (Intel Xeon).", "Together these used 191 vCPU-hours."]}}